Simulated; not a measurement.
{"formula": "Mn2CoZn", "space_group": "P4mm", "property": "electric field gradients and quadrupole couplings", "method": {"name": "r²SCAN", "program": "dft", "known_error": "In our tests on 74 crystals, none a known magnet or with a U, 83 quadrupole couplings lay typically 10% from the measured ones, but small ones can be far off, and in four salts with nearly degenerate d orbitals Fe's Mössbauer splittings were mostly 1.6 to 3 times too large."}, "notes": ["The gradients are for atoms at rest. Vzz is the tensor's principal value of largest size. A coupling is the size of eQVzz/h, for the isotope's tabulated quadrupole moment Q (Stone, IAEA, INDC(NDS)-0833, 2021). A site's number counts its element's sites in the structure's order.", "The gradients are those of the magnetic state, whose order, uneven filling of the orbitals or slight distortion can give a site a gradient or an asymmetry that the structure's symmetry forbids. Where it makes a site's atoms differ, the largest is given. An NQR line leaves out the hyperfine field of that order, which would split it.", "The remaining notes are on the crystal's structure and ground state.", "r²SCAN puts the magnetic metals Cr, Fe and Co too low in energy beside many of their compounds, so one that has been made can seem unstable, most of all where that element is among its competing phases.", "r²SCAN can give a metal moments that are too large, or that the real one lacks, and can choose the wrong order.", "r²SCAN's large moments on Mn made several metals' volumes over 5% too large in our tests."], "caution": "Some of these results are doubtful; see the notes after them.", "structure": {"cell": {"a": 3.008, "c": 5.759}, "sites": [["Mn", "1a", 0, 0, 0], ["Mn", "1b", 0.5, 0.5, 0.263], ["Co", "1a", 0, 0, 0.4938], ["Zn", "1b", 0.5, 0.5, 0.723]], "relaxed_in": "r²SCAN", "starting_structure": "a calculated one from the Alexandria database"}, "values": {"sites": {"Mn1": {"Vzz_1e21_V_per_m2": -2.57, "asymmetry": 0.0, "isotope": "55Mn", "quadrupole_coupling_size_MHz": 20.5, "highest_NQR_line_MHz": 6.14}, "Mn2": {"Vzz_1e21_V_per_m2": 1.48, "asymmetry": 0.0, "isotope": "55Mn", "quadrupole_coupling_size_MHz": 11.8, "highest_NQR_line_MHz": 3.54}, "Co": {"Vzz_1e21_V_per_m2": 2.42, "asymmetry": 0.0, "Vzz_axis": "along c", "isotope": "59Co", "quadrupole_coupling_size_MHz": 24.6, "highest_NQR_line_MHz": 5.27}, "Zn": {"Vzz_1e21_V_per_m2": -1.06, "asymmetry": 0.0, "isotope": "67Zn", "quadrupole_coupling_size_MHz": 3.12, "highest_NQR_line_MHz": 0.936}}}, "ground_state": {"method": "r²SCAN", "program": "dft", "energy_above_hull_meV_per_atom": 77, "magnetic_order": "ferrimagnetic", "kind_of_order_is_decided_in_this_method": false}, "notes_on_the_results": {"notes": ["By Löwdin's projections, Co's d orbitals hold 7.95 electrons, and dxy + dx²−y² − (dxz + dyz)/2 − dz² is +0.06, with z along the axis of Vzz. These counts move charge from anions to cations, so they compare only between sites with like neighbours, and to about 0.03 electron. A positive imbalance makes Vzz more positive, but uneven p orbitals, which aren't counted, often outweigh it.", "At Mn1, Mn2 and Zn, a coarser mesh of k-points may change the gradient by up to a quarter, or by 0.04 × 10²¹ V/m² where it is small.", "The remaining notes are on the crystal's structure and ground state.", "The magnetic order is undecided, since the lowest states are too close to rank with confidence."]}, "run_times": {"this_property": ["r²SCAN single point with electric field gradients, 2 runs (4 atoms, spin-polarised): 57 s (7,220 k-points) and 88 s (18,772 k-points) on 16 vCPUs (AMD EPYC).", "r²SCAN single point (4 atoms, 3,872 k-points, spin-polarised): 1.9 min on 4 vCPUs (AMD EPYC).", "Together these used 46 vCPU-minutes."]}}